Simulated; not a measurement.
{"formula": "Cu4Sn7S16", "space_group": "R3m", "property": "electric field gradients and quadrupole couplings", "method": {"name": "r²SCAN", "program": "dft", "known_error": "In our tests on 74 crystals, 83 quadrupole couplings of various elements lay typically 10% from the measured ones, and within 25% four times in five, though small ones can be far off."}, "notes": ["The gradients are for atoms at rest. Vzz is the tensor's principal value of largest size. A coupling is the size of eQVzz/h, for the isotope's tabulated quadrupole moment Q (Stone, IAEA, INDC(NDS)-0833, 2021). A site's number counts its element's sites in the structure's order.", "Spin–orbit coupling is left out, which can move the gradients at and beside Sn. In our tests it moved some heavy elements' by next to nothing, and Bi's in Bi₂Se₃ by over half.", "The remaining notes are on the crystal's structure and ground state.", "r²SCAN puts Cu's and Ag's filled d levels too high, so such a compound's gap is typically 0.6 to 1.1 eV too narrow, and can close."], "caution": "Some of these results are doubtful; see the notes after them.", "values": {"sites": {"Cu1": {"Vzz_1e21_V_per_m2": 5.28, "asymmetry": 0.0, "Vzz_axis": "along c", "isotope": "63Cu", "quadrupole_coupling_size_MHz": 28.1, "highest_NQR_line_MHz": 14.0}, "Cu2": {"Vzz_1e21_V_per_m2": -0.073, "asymmetry": 0.0, "Vzz_axis": "along c (towards a neighbouring S)", "isotope": "63Cu", "quadrupole_coupling_size_MHz": 0.387, "highest_NQR_line_MHz": 0.193}, "Cu3": {"Vzz_1e21_V_per_m2": -0.167, "asymmetry": 0.0, "Vzz_axis": "along c", "isotope": "63Cu", "quadrupole_coupling_size_MHz": 0.887, "highest_NQR_line_MHz": 0.443}, "Cu4": {"Vzz_1e21_V_per_m2": 6.69, "asymmetry": 0.0, "Vzz_axis": "along c", "isotope": "63Cu", "quadrupole_coupling_size_MHz": 35.6, "highest_NQR_line_MHz": 17.8}, "Sn1": {"Vzz_1e21_V_per_m2": -0.58, "asymmetry": 0.0}, "Sn2": {"Vzz_1e21_V_per_m2": 1.09, "asymmetry": 0.85}, "Sn3": {"Vzz_1e21_V_per_m2": 4.33, "asymmetry": 0.19}, "S1": {"Vzz_1e21_V_per_m2": -0.022, "asymmetry": 0.0, "isotope": "33S", "quadrupole_coupling_size_MHz": 0.037, "highest_NQR_line_MHz": 0.018}, "S2": {"Vzz_1e21_V_per_m2": -4.45, "asymmetry": 0.0, "isotope": "33S", "quadrupole_coupling_size_MHz": 7.47, "highest_NQR_line_MHz": 3.73}, "S3": {"Vzz_1e21_V_per_m2": -3.59, "asymmetry": 0.0, "isotope": "33S", "quadrupole_coupling_size_MHz": 6.02, "highest_NQR_line_MHz": 3.01}, "S4": {"Vzz_1e21_V_per_m2": -2.73, "asymmetry": 0.0, "isotope": "33S", "quadrupole_coupling_size_MHz": 4.59, "highest_NQR_line_MHz": 2.29}, "S5": {"Vzz_1e21_V_per_m2": -6.92, "asymmetry": 0.51, "isotope": "33S", "quadrupole_coupling_size_MHz": 11.6, "highest_NQR_line_MHz": 6.06}, "S6": {"Vzz_1e21_V_per_m2": 1.14, "asymmetry": 0.73, "isotope": "33S", "quadrupole_coupling_size_MHz": 1.91, "highest_NQR_line_MHz": 1.04}, "S7": {"Vzz_1e21_V_per_m2": -5.33, "asymmetry": 0.53, "isotope": "33S", "quadrupole_coupling_size_MHz": 8.94, "highest_NQR_line_MHz": 4.68}, "S8": {"Vzz_1e21_V_per_m2": -7.06, "asymmetry": 0.65, "isotope": "33S", "quadrupole_coupling_size_MHz": 11.8, "highest_NQR_line_MHz": 6.33}}}, "structure": {"cell": {"a": 7.382, "c": 36.37}, "sites": [["Cu", "3a", 0, 0, 0], ["Cu", "3a", 0, 0, 0.1076], ["Cu", "3a", 0, 0, 0.295], ["Cu", "3a", 0, 0, 0.5875], ["Sn", "3a", 0, 0, 0.7981], ["Sn", "9b", 0.1634, 0.8366, 0.3776], ["Sn", "9b", 0.1659, 0.8341, 0.8799], ["S", "3a", 0, 0, 0.1713], ["S", "3a", 0, 0, 0.4191], ["S", "3a", 0, 0, 0.6725], ["S", "3a", 0, 0, 0.9207], ["S", "9b", 0.159, 0.841, 0.2533], ["S", "9b", 0.1616, 0.8384, 0.7538], ["S", "9b", 0.171, 0.829, 0.5049], ["S", "9b", 0.1736, 0.8264, 0.0038]], "relaxed_in": "r²SCAN", "starting_structure": "a calculated one from the Materials Project"}, "ground_state": {"method": "r²SCAN", "program": "dft", "energy_above_hull_meV_per_atom": 13, "magnetic_order": "none"}, "notes_on_the_results": {"notes": ["At Cu2, a coarser mesh of k-points changes the gradient by 10%.", "By Löwdin's projections, Cu1's d orbitals hold 9.74 electrons, and dxy + dx²−y² − (dxz + dyz)/2 − dz² is −0.10, with z along the axis of Vzz; Cu3's d orbitals hold 9.79 electrons, and dxy + dx²−y² − (dxz + dyz)/2 − dz² is −0.01, with z along the axis of Vzz; Cu4's d orbitals hold 9.75 electrons, and dxy + dx²−y² − (dxz + dyz)/2 − dz² is −0.10, with z along the axis of Vzz. These counts move charge from anions to cations, so they compare only between sites with like neighbours, and to about 0.03 electron. A positive imbalance makes Vzz more positive, but uneven p orbitals, which aren't counted, often outweigh it.", "Where the asymmetry is near 1, Vzz's sign and axis say little.", "The remaining notes are on the crystal's structure and ground state.", "The ground state's band edges weren't searched for again with spin–orbit coupling, so its gap with that may be too wide."]}, "run_times": {"this_property": ["r²SCAN single point with electric field gradients, 2 runs (27 atoms): 27 s (108 k-points) and 33 s (196 k-points) on 16 vCPUs (AMD EPYC).", "r²SCAN single point (27 atoms, 196 k-points): 43 s on 16 vCPUs (AMD EPYC).", "Together these used 27 vCPU-minutes."]}}